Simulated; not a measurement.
{"formula": "TlZnSbF6", "space_group": "P3", "property": "band gap", "method": {"name": "HSE06, without phonons or spin–orbit coupling, but for the values that name the coupling", "program": "dft", "known_error": "In our tests on ten halides of Tl or Pb, HSE06 without spin–orbit coupling missed the measured gap by 0.3 eV on average, either way."}, "notes": ["HSE06's band edges were sought on its k-mesh, at points where the ground state's bands lie at or near their edges, and where its own levels pointed to a narrower gap. So a place that symmetry doesn't fix is usually taken from those bands, and is only rough.", "The change that spin–orbit coupling makes to the gap is from HSE06 made self-consistent with it.", "In our tests on five halides of Tl or Pb, HSE06's gap with the coupling was 0.4 to 1.0 eV narrower than the measured one.", "Coordinates of k are in the reciprocal axes of the conventional cell."], "structure": {"cell": {"a": 5.746, "c": 5.424}, "sites": [["Tl", "1a", 0, 0, 0], ["Zn", "1b", "1/3", "2/3", 0.4671], ["Sb", "1c", "2/3", "1/3", 0.5164], ["F", "3d", 0.065, 0.3407, 0.6408], ["F", "3d", 0.4492, 0.4198, 0.2697]], "relaxed_in": "r²SCAN", "starting_structure": "a calculated one from the Alexandria database"}, "values": {"band_gap_eV": 5.33, "gap_type": "indirect", "valence_top_at": "Γ", "conduction_bottom_at": "near k = (0.33, 0.33, 0.01)", "least_direct_gap_eV": 5.64, "least_direct_gap_at": "near k = (0.33, 0.33, 0.01)", "band_gap_with_spin_orbit_eV": 5.18, "least_direct_gap_with_spin_orbit_eV": 5.48}, "ground_state": {"method": "r²SCAN", "program": "dft", "energy_above_hull_meV_per_atom": 81, "band_gap_eV": 4.55, "band_gap_with_spin_orbit_eV": 4.38, "magnetic_order": "none"}, "run_times": {"this_property": ["HSE06 single point with band energies, 2 runs (9 atoms, bands at 2 k-points): 19 s (3×3×3 k-mesh) and 44 s (4×4×4 k-mesh) on 16 vCPUs (Intel Xeon).", "HSE06+SOC single point with band energies (9 atoms, 3×3×3 k-mesh, bands at 2 k-points): 2.5 min on 16 vCPUs (Intel Xeon).", "Together these used 56 vCPU-minutes."]}}